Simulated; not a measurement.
{"material": "amorphous SiO₂/largely crystalline HfO₂ with an oxide layer of Nd", "family": "dipole layers between amorphous silica and largely crystalline hafnia", "design": {"dopant": "Nd", "codopant": null, "share": 50}, "added_cations_1e14_per_cm2": {"Nd": 7.26}, "method": "Learned potentials made this structure. NEP89 quenched the two films, and PET-MAD relaxed them, and then, with every mass set to 25 u, melted the middle of the stack at 5000 K, held it at 3200 K for 4.5 ps, cooled it to 1400 K in 9 ps and then to 100 K, and relaxed it. r²SCAN in our DFT code at 500 eV (PAW, Γ point, dipole correction) then relaxed it for up to 12 steps, towards 0.12 eV/Å. Atoms tagged 0 stayed where the potentials put them, and those tagged 2 moved as one body. The undoped stacks' and crystalline oxides' values were calculated beforehand in our DFT code, with the same PAW files. A threshold shift is the vacuum step of a blank, which is the same stack with a layer of HfO₂, less this stack's. The learned potential is poor for open 4f shells, so it melted La in place of Nd, and only the DFT relaxation tells the two apart. There Nd is trivalent, with its 4f electrons held in the core, so their levels are left out of the gap.", "check_against_measurements": "This method missed its check: for six elements, differences between mean shifts were 0.32 V off, where 0.25 was allowed and predicting no change gives 0.44. That supports a large change's direction, and not its size. The other quantities are unchecked. No measured shift was compared for Nd.", "limits": "There is no silicon channel, gate metal or fixed charge, and the layer was put at the interface by hand. The potentials have no explicit long-range electrostatics. PET-MAD's energies favour large dipoles more than r²SCAN's do, so it probably exaggerates differences between layers. The slab's free faces can set its gap. The melt's height is fixed by an assumed volume for each oxide, which the added thickness mostly repeats.", "note": "This is one small glass. Its step scatters from glass to glass by 0.6 to 1.2 V, depending on the layer, so only the mean of many is a prediction. A state's shares are as our DFT code divides it among the atoms, and another division would give other shares.", "caution": "Some of these results are doubtful; see the notes after them.", "zero_of_the_shifts": "The blank only adds HfO₂ to HfO₂, which should shift nothing, yet its vacuum step lies 0.26 ± 0.05 V from that of the stack with no layer, for an unknown cause. So the zero of these shifts is unsure by about that much, and those from the blank were mostly more negative than the measured ones.", "threshold_shift_of_all_cells_V": {"mean": -0.508, "standard_error": 0.069, "cells": 127, "mean_from_the_stack_with_no_layer": -0.242}, "r2SCAN": {"vacuum_step_hafnia_less_silica_eV": -0.654, "slab_gap_eV": 3.904, "highest_filled_state_shares": {"O": 0.95, "Si": 0.0, "Hf": 0.05, "Nd": 0.0}, "lowest_empty_state_shares": {"O": 0.48, "Si": 0.04, "Hf": 0.1, "Nd": 0.38}, "threshold_shift_V": -0.866, "largest_force_left_eV_per_angstrom": 0.097, "dopants": {"Nd": {"effective_coordination_number": 5.38, "oxygen_bond_angstrom": 2.407, "share_of_its_oxygens_on_Si": 0.5, "share_of_its_oxygens_on_Hf": 0.63}}, "Si_O_Si_bridges": 39, "oxygens_on_one_Si": 18, "O_O_bonds": 0}, "structure_from_the_learned_potentials": {"cell_angstrom": [10.5, 10.5, 30.0], "elements": "O Si O Si O O O Si O O Si Si O O Si Si O Si O Si O O O O O O Si O O Si Si O Si O O O O O O O O O Si O Si Si Si Si O O O O O O O O Si Si O O O O Si Si O O Si O O O O Si O O Hf O Hf O O O O O O O Hf Hf O Hf O O O O O O O O O O O Hf O Hf O O O Hf Hf O Hf O Hf O O O O Hf O O O O O Hf Hf Hf O Hf O Hf O O O O O Hf Hf O Hf Hf Hf O Hf O Hf O O Nd O Nd O O Nd O Nd O Nd Nd O O Nd O O O Nd O", "tags": "10011010111001110001011000111001110010000001100101111000100010110011111012112111111111122212211122222221211122212221212122211111222121122221112211111111111111111111", "positions_angstrom": [[5.041, 9.484, 16.647], [8.084, 5.656, 6.859], [2.458, 1.23, 8.055], [8.168, 8.108, 15.852], [3.963, 6.012, 10.155], [4.621, 7.228, 5.764], [2.5, 2.954, 10.121], [8.967, 0.831, 7.443], [6.238, 6.622, 12.794], [5.929, 7.599, 10.381], [0.786, 1.397, 12.322], [7.81, 8.662, 7.06], [7.625, 8.585, 8.694], [8.161, 6.568, 10.875], [5.477, 5.764, 13.974], [6.541, 9.049, 9.852], [8.011, 5.58, 8.488], [2.859, 3.557, 6.026], [8.404, 7.239, 6.532], [9.643, 6.367, 13.792], [5.014, 1.647, 7.502], [10.39, 5.686, 15.01], [2.456, 8.97, 12.713], [6.356, 9.006, 6.428], [0.539, 3.223, 8.224], [4.599, 8.04, 8.227], [6.375, 3.106, 11.285], [9.156, 5.096, 12.893], [6.852, 8.504, 19.017], [5.016, 5.669, 6.178], [3.93, 6.607, 8.654], [6.761, 9.826, 11.268], [1.23, 7.394, 9.451], [4.408, 4.788, 13.263], [9.648, 1.973, 6.495], [4.716, 5.544, 7.756], [0.964, 0.679, 10.843], [10.43, 6.488, 9.211], [6.643, 5.344, 6.094], [5.637, 10.237, 9.017], [2.336, 6.854, 8.411], [2.965, 3.714, 7.638], [6.07, 1.26, 8.649], [6.239, 4.728, 10.991], [6.561, 6.34, 11.209], [10.417, 3.417, 6.705], [4.815, 8.59, 6.698], [1.608, 7.596, 12.56], [9.85, 0.458, 8.738], [9.514, 9.442, 10.904], [2.255, 6.488, 13.551], [10.338, 0.568, 13.323], [1.645, 7.028, 11.018], [3.967, 4.629, 5.431], [7.546, 1.38, 8.002], [0.984, 8.976, 9.303], [5.938, 10.345, 15.579], [3.644, 0.997, 6.913], [3.87, 9.921, 6.483], [9.304, 4.615, 6.474], [5.281, 2.425, 12.29], [1.226, 3.705, 5.722], [9.041, 5.808, 9.715], [9.279, 3.81, 11.888], [8.76, 9.914, 6.656], [3.258, 1.998, 5.666], [0.048, 10.152, 9.934], [4.954, 0.028, 14.246], [6.062, 2.271, 9.915], [9.489, 4.407, 10.401], [1.658, 9.929, 16.099], [2.073, 2.758, 8.59], [9.853, 2.656, 18.59], [3.163, 9.117, 22.747], [7.981, 2.137, 17.253], [4.824, 6.66, 15.168], [1.411, 8.003, 23.033], [7.31, 7.022, 16.626], [1.376, 7.82, 20.955], [1.073, 5.107, 20.042], [6.255, 2.346, 18.976], [3.365, 3.626, 19.57], [4.28, 0.271, 19.181], [1.957, 7.214, 16.407], [1.321, 3.377, 18.92], [0.984, 8.689, 17.534], [8.516, 7.847, 20.94], [10.161, 0.09, 24.135], [8.41, 4.188, 24.561], [4.909, 4.187, 24.569], [7.384, 4.235, 17.695], [8.413, 1.382, 24.51], [1.413, 9.442, 24.559], [8.792, 10.328, 20.719], [6.342, 4.725, 14.902], [9.452, 8.723, 16.594], [10.16, 9.118, 22.746], [8.41, 9.44, 24.561], [4.91, 6.63, 24.512], [3.162, 5.337, 24.137], [10.158, 1.34, 22.551], [3.163, 0.087, 24.138], [1.408, 6.631, 24.504], [9.245, 2.106, 15.822], [1.407, 1.383, 24.508], [9.741, 1.44, 20.261], [7.239, 3.932, 19.751], [8.305, 0.47, 18.189], [6.661, 0.088, 24.138], [3.163, 3.868, 22.747], [8.409, 2.752, 23.035], [1.221, 4.475, 17.261], [6.657, 3.868, 22.748], [3.163, 1.341, 22.555], [4.911, 9.438, 24.565], [8.773, 9.255, 19.128], [6.656, 6.591, 22.556], [4.898, 7.898, 20.743], [6.658, 9.119, 22.746], [1.177, 2.043, 20.612], [10.16, 6.59, 22.551], [8.41, 8.003, 23.035], [6.659, 5.336, 24.139], [10.241, 6.551, 20.441], [2.372, 3.574, 14.902], [1.7, 5.346, 15.618], [4.935, 6.734, 18.172], [4.843, 8.853, 18.594], [1.414, 4.189, 24.561], [3.162, 6.591, 22.554], [4.914, 1.381, 24.514], [7.266, 9.417, 15.236], [8.412, 6.629, 24.505], [5.975, 5.519, 16.867], [4.308, 2.35, 18.435], [10.162, 3.866, 22.746], [4.911, 8.001, 23.036], [1.412, 2.752, 23.034], [10.162, 5.337, 24.134], [2.787, 8.555, 18.657], [6.752, 6.944, 20.415], [2.363, 1.978, 17.755], [4.91, 2.75, 23.038], [6.659, 1.342, 22.554], [5.76, 5.142, 20.272], [8.576, 9.592, 12.825], [10.49, 7.545, 12.954], [3.322, 6.071, 20.11], [4.706, 3.762, 16.958], [10.146, 7.643, 18.792], [2.871, 4.7, 11.544], [7.904, 2.911, 11.889], [3.288, 8.552, 15.045], [8.427, 2.795, 20.932], [4.599, 2.902, 14.738], [0.905, 1.689, 15.789], [8.385, 5.584, 19.997], [0.109, 2.924, 12.212], [4.021, 0.42, 11.908], [6.311, 1.336, 16.114], [8.509, 7.426, 14.346], [0.389, 10.176, 18.954], [2.314, 10.26, 20.394], [2.329, 1.536, 12.882]]}, "structure_after_r2SCAN": {"cell_angstrom": [10.5, 10.5, 30.0], "elements": "O Si O Si O O O Si O O Si Si O O Si Si O Si O Si O O O O O O Si O O Si Si O Si O O O O O O O O O Si O Si Si Si Si O O O O O O O O Si Si O O O O Si Si O O Si O O O O Si O O Hf O Hf O O O O O O O Hf Hf O Hf O O O O O O O O O O O Hf O Hf O O O Hf Hf O Hf O Hf O O O O Hf O O O O O Hf Hf Hf O Hf O Hf O O O O O Hf Hf O Hf Hf Hf O Hf O Hf O O Nd O Nd O O Nd O Nd O Nd Nd O O Nd O O O Nd O", "tags": "10011010111001110001011000111001110010000001100101111000100010110011111012112111111111122212211122222221211122212221212122211111222121122221112211111111111111111111", "positions_angstrom": [[4.89, 9.523, 16.413], [8.084, 5.656, 6.859], [2.458, 1.23, 8.055], [8.014, 8.102, 15.57], [4.013, 6.029, 10.152], [4.621, 7.228, 5.764], [2.489, 2.992, 10.101], [8.967, 0.831, 7.443], [6.098, 6.572, 12.688], [5.957, 7.628, 10.357], [1.032, 1.462, 12.19], [7.81, 8.662, 7.06], [7.625, 8.585, 8.694], [8.156, 6.55, 10.859], [5.318, 5.682, 13.802], [6.578, 9.068, 9.869], [8.011, 5.58, 8.488], [2.859, 3.557, 6.026], [8.404, 7.239, 6.532], [9.592, 6.431, 13.655], [5.014, 1.647, 7.502], [10.25, 5.824, 14.96], [2.488, 8.901, 12.678], [6.356, 9.006, 6.428], [0.539, 3.223, 8.224], [4.599, 8.04, 8.227], [6.5, 3.084, 11.288], [9.282, 5.102, 12.764], [6.639, 8.611, 18.673], [5.016, 5.669, 6.178], [3.93, 6.607, 8.654], [6.778, 9.864, 11.289], [1.218, 7.401, 9.421], [4.269, 4.691, 13.071], [9.648, 1.973, 6.495], [4.716, 5.544, 7.756], [1.02, 0.709, 10.739], [10.43, 6.488, 9.211], [6.643, 5.344, 6.094], [5.637, 10.237, 9.017], [2.336, 6.854, 8.411], [2.965, 3.714, 7.638], [6.07, 1.26, 8.649], [6.335, 4.675, 10.935], [6.539, 6.316, 11.141], [10.417, 3.417, 6.705], [4.815, 8.59, 6.698], [1.586, 7.586, 12.49], [9.85, 0.458, 8.738], [9.513, 9.495, 10.895], [2.133, 6.367, 13.401], [10.597, 0.656, 13.246], [1.638, 7.003, 10.964], [3.967, 4.629, 5.431], [7.546, 1.38, 8.002], [0.984, 8.976, 9.303], [5.824, 10.381, 15.383], [3.644, 0.997, 6.913], [3.87, 9.921, 6.483], [9.304, 4.615, 6.474], [5.531, 2.369, 12.378], [1.226, 3.705, 5.722], [9.045, 5.807, 9.705], [9.41, 3.794, 11.796], [8.76, 9.914, 6.656], [3.258, 1.998, 5.666], [0.067, 10.168, 9.925], [4.845, 0.05, 14.057], [6.048, 2.207, 9.963], [9.543, 4.391, 10.305], [1.569, 9.945, 15.837], [2.073, 2.758, 8.59], [9.745, 2.688, 18.129], [2.925, 9.079, 22.324], [7.947, 2.206, 16.948], [4.636, 6.574, 14.988], [1.173, 7.965, 22.609], [7.204, 6.987, 16.344], [1.129, 7.815, 20.539], [0.853, 5.087, 19.804], [5.943, 2.342, 18.802], [3.153, 3.68, 19.288], [4.004, 0.298, 18.94], [1.881, 7.259, 16.132], [1.14, 3.411, 18.637], [0.828, 8.676, 17.227], [8.266, 7.812, 20.508], [9.924, 0.052, 23.712], [8.172, 4.15, 24.138], [4.671, 4.149, 24.146], [7.182, 4.165, 17.456], [8.175, 1.344, 24.087], [1.176, 9.404, 24.136], [8.647, 10.271, 20.409], [6.194, 4.64, 14.698], [9.316, 8.783, 16.223], [9.923, 9.08, 22.323], [8.172, 9.402, 24.138], [4.673, 6.592, 24.088], [2.925, 5.299, 23.714], [9.92, 1.302, 22.128], [2.925, 0.049, 23.715], [1.17, 6.593, 24.081], [9.07, 1.969, 15.441], [1.169, 1.345, 24.085], [9.527, 1.383, 19.811], [6.921, 3.896, 19.535], [8.206, 0.585, 18.022], [6.424, 0.05, 23.714], [2.926, 3.83, 22.323], [8.172, 2.714, 22.612], [1.215, 4.689, 17.13], [6.419, 3.83, 22.325], [2.925, 1.303, 22.132], [4.674, 9.4, 24.142], [8.572, 9.227, 18.817], [6.418, 6.553, 22.132], [4.66, 7.941, 20.384], [6.421, 9.081, 22.322], [0.967, 1.987, 20.234], [9.923, 6.552, 22.128], [8.172, 7.965, 22.612], [6.422, 5.298, 23.716], [9.984, 6.508, 20.042], [2.141, 3.513, 14.727], [1.605, 5.369, 15.394], [4.898, 6.733, 17.982], [4.631, 8.945, 18.397], [1.176, 4.151, 24.138], [2.924, 6.553, 22.131], [4.677, 1.343, 24.09], [7.115, 9.431, 14.99], [8.175, 6.591, 24.082], [5.826, 5.487, 16.634], [4.068, 2.399, 18.158], [9.924, 3.828, 22.323], [4.673, 7.962, 22.613], [1.175, 2.714, 22.611], [9.924, 5.299, 23.711], [2.619, 8.51, 18.382], [6.48, 6.921, 19.971], [2.17, 2.014, 17.432], [4.672, 2.712, 22.615], [6.422, 1.304, 22.13], [5.449, 5.14, 19.996], [8.775, 9.733, 12.877], [10.475, 7.64, 12.886], [3.072, 6.117, 19.754], [4.504, 3.786, 16.686], [9.929, 7.622, 18.4], [2.724, 4.764, 11.448], [8.06, 2.864, 11.795], [3.238, 8.584, 14.901], [8.246, 2.754, 20.512], [4.394, 2.86, 14.528], [0.789, 1.634, 15.539], [8.102, 5.553, 19.616], [0.295, 2.982, 12.095], [4.411, 0.419, 11.824], [6.175, 1.372, 15.896], [8.379, 7.478, 14.046], [0.221, 10.167, 18.606], [2.066, 10.236, 20.084], [2.584, 1.589, 12.674]]}, "notes_on_the_results": {"known_limit": "Where our DFT code holds a lanthanide's 4f shell in the core, it uses pslibrary's PAW files with an added f projector. That projector was set by agreement with VASP, so a repeat in VASP isn't wholly independent. "}, "run_times": ["melt and quench of 2 cells with the learned potential PET-MAD, 64 runs (164 atoms): 2,869 to 5,592 s each on 4 vCPUs (AMD EPYC, Intel Xeon).", "r²SCAN relaxation in our DFT code, 127 runs (164 atoms): 146 to 1,504 s each on 16 vCPUs (AMD EPYC, Intel Xeon).", "HSE06 single point in our DFT code, 4 runs (164 atoms): 504 to 680 s each on 16 vCPUs (AMD EPYC, Intel Xeon)."]}